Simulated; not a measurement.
{"formula": "NaFeGe2O6", "space_group": "C2/c", "property": "magnetic ordering temperature, exchange couplings and magnons", "method": {"name": "r²SCAN+U (U = 2.5 eV on Fe) fit to collinear orders' energies, with a classical Monte Carlo", "program": "The DFT code and UppASD 6.0.2", "known_error": "On oxides and fluorides with a U it was mostly too low, and came within a quarter of the measured ordering temperature for 7 of 9 in our first test but only 1 of 11 in a second, where it gave 0.1 to 2 times the measured one, and it was far too high for a ferromagnetic iodide."}, "notes": ["These values belong to the calculated collinear order, which may well not be the real one, and another order would have others.", "The couplings are from the energies of collinear orders, with the relaxed crystal held. 14 runs were made, in cells of up to 40 atoms. The k-meshes have 18 to 36 points.", "The model leaves out anisotropy, which can hold a collinear order against a small gain.", "The Curie–Weiss temperature is much rougher than an ordering temperature, and can have the wrong sign where couplings compete.", "A coupling's neighbours are the number of such pairs that an atom of its first site has, on average.", "With the same couplings, quantum spins S would have mean-field and Curie–Weiss temperatures (S + 1)/S times as large as these classical ones.", "With a U the couplings and magnons may still be too strong. Classical spins order too low, which can hide that in the temperature.", "The remaining notes are on the crystal's structure and ground state.", "In our tests on oxides, the gap in r²SCAN with a U missed measured ones by 0.5 eV on average, and was about as often too wide as too narrow.", "r²SCAN+U can choose the wrong magnetic order, or give one to a crystal that really has none."], "caution": "Some of these results are doubtful; see the notes after them.", "structure": {"cell": {"a": 10.042, "b": 8.911, "c": 5.522, "beta": 107.65}, "sites": [["Na", "4e", 0, 0.1994, 0.25], ["Fe", "4e", 0, 0.5969, 0.25], ["Ge", "8f", 0.2121, 0.0938, 0.7698], ["O", "8f", 0.1053, 0.4187, 0.1308], ["O", "8f", 0.1382, 0.0078, 0.985], ["O", "8f", 0.1426, 0.2713, 0.6973]], "relaxed_in": "r²SCAN+U (U = 2.5 eV on Fe)", "starting_structure": "a calculated one from the Materials Project"}, "values": {"neel_temperature_K": null, "mean_field_temperature_K": null, "curie_weiss_temperature_K": -94, "model_keeps_the_order": false, "magnon_bandwidth_meV": null, "mean_spins_with_what_they_induce_μB": {"Fe": 5.0}, "chief_couplings": [{"pair": "Fe–Fe", "distance_Å": 3.26, "neighbours": 2, "spins": "opposed", "J_meV": -6.71}, {"pair": "Fe–Fe", "distance_Å": 5.52, "neighbours": 2, "spins": "parallel", "J_meV": -0.23}, {"pair": "Fe–Fe", "distance_Å": 5.65, "neighbours": 2, "spins": "parallel", "J_meV": -2.34}, {"pair": "Fe–Fe", "distance_Å": 6.71, "neighbours": 4, "spins": "opposed", "J_meV": -1.39}, {"pair": "Fe–Fe", "distance_Å": 6.98, "neighbours": 2, "spins": "parallel", "J_meV": -0.15}]}, "measured": ["The measured magnetic order is antiferromagnetic, down to about 2 K, from the magnetic susceptibility, on a single crystal, in an incommensurate cycloid, by earlier neutron diffraction (Ackermann et al., arXiv:1408.6772, 2014).", "The measured Néel temperature is about 13 K, from the magnetic susceptibility, on a single crystal (Ackermann et al., arXiv:1408.6772, 2014).", "A real order can be non-collinear, or repeat over a longer distance than any of the few arrangements that are calculated.", "Measured: Curie-Weiss temperature -135 K (pyroxene, monoclinic C2/c, powder, Curie-Weiss fit above 100 K, SQUID magnetometry)."], "ground_state": {"method": "r²SCAN+U", "program": "dft", "energy_above_hull_meV_per_atom": 0, "magnetic_order": "antiferromagnetic"}, "notes_on_the_results": {"notes": ["They are fitted to E = −Σ J e·e over pairs of unit vectors, so a positive J favours parallel spins. There are 5 couplings, out to 7.0 Å, which take in those of longer bonds. The fit misses the energies by 0.08 meV per spin, where those energies span 19 meV per spin.", "All of one atom's couplings add up to: Fe +13.5 meV. In such a sum each counts as positive where it favours this order. In the model, parallel spins lie 19 meV per spin above this order, with the structure held.", "Cooled in UppASD, the model ends in a spiral or canted state, 0.26 meV per spin below this order. That gain is 3.7% of the cooled state's energy. In that state the Fe–Fe pairs at 5.65 Å that are parallel in this order have a mean cosine of +0.15, and the Fe–Fe pairs at 6.71 Å that are opposed in this order have a mean cosine of −0.50.", "In a classical Monte Carlo (UppASD) the cooled state orders at 14 K, against 54 K in mean field. Since that state isn't the collinear order that was calculated, neither of its temperatures is given as a value."]}, "run_times": {"this_property": ["r²SCAN+U single point, 12 runs (40 atoms, spin-polarised): from 10 s (18 k-points) to 24 s (30 k-points) on 16 vCPUs (AMD EPYC), summing to 3.5 min.", "r²SCAN+U single point, 2 runs (20 atoms, 36 k-points, spin-polarised): 18 to 29 s each on 4 vCPUs (AMD EPYC).", "UppASD, classical Heisenberg Monte Carlo temperature scan with the model's ground state (4 spins and 24 couplings per cell, supercells of some thousands of spins): 24 s on 16 vCPUs (Intel Xeon).", "Together these used 66 vCPU-minutes."]}}